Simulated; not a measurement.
{"formula": "Au3SnSb", "space_group": "P2_1/m", "property": "electric field gradients and quadrupole couplings", "method": {"name": "r²SCAN+rVV10", "program": "dft", "known_error": "These runs use's own PAW data, which differ from the ground state's."}, "notes": ["The gradients are for atoms at rest. Vzz is the tensor's principal value of largest size. A coupling is the size of eQVzz/h, for the isotope's tabulated quadrupole moment Q (Stone, IAEA, INDC(NDS)-0833, 2021). A site's number counts its element's sites in the structure's order.", "Spin–orbit coupling is left out, which can move the gradients at and beside Au, Sn and Sb. In our tests it moved some heavy elements' by next to nothing, and Bi's in Bi₂Se₃ by over half."], "caution": "Some of these results are doubtful; see the notes after them.", "structure": {"cell": {"a": 4.827, "b": 7.226, "c": 7.088, "beta": 104.93}, "sites": [["Au", "2e", 0.1083, 0.25, 0.4586], ["Au", "4f", 0.2656, 0.0553, 0.1513], ["Sn", "2e", 0.724, 0.25, 0.0844], ["Sb", "2e", 0.6772, 0.25, 0.6263]], "relaxed_in": "r²SCAN+rVV10", "starting_structure": "a calculated one from the Alexandria database"}, "values": {"sites": {"Au1": {"Vzz_1e21_V_per_m2": -23.8, "asymmetry": 0.92, "Vzz_axis": "at 12° to its shortest bond (to Sb)", "isotope": "197Au", "quadrupole_coupling_size_MHz": 315, "highest_NQR_line_MHz": 179}, "Au2": {"Vzz_1e21_V_per_m2": -22.5, "asymmetry": 0.36, "Vzz_axis": "towards a neighbouring Au", "isotope": "197Au", "quadrupole_coupling_size_MHz": 297, "highest_NQR_line_MHz": 152}, "Sn": {"Vzz_1e21_V_per_m2": -7.03, "asymmetry": 0.85}, "Sb": {"Vzz_1e21_V_per_m2": -17.4, "asymmetry": 0.81, "isotope": "121Sb", "quadrupole_coupling_size_MHz": 229, "highest_NQR_line_MHz": 62.4}}}, "ground_state": {"method": "r²SCAN+rVV10", "program": "dft", "energy_above_hull_meV_per_atom": 83, "magnetic_order": "none"}, "notes_on_the_results": {"notes": ["By Löwdin's projections in the DFT code, Au1's d orbitals hold 9.71 electrons, and dxy + dx²−y² − (dxz + dyz)/2 − dz² is +0.08, with z along the axis of Vzz; Au2's d orbitals hold 9.67 electrons, and dxy + dx²−y² − (dxz + dyz)/2 − dz² is +0.08, with z along the axis of Vzz. These counts move charge from anions to cations, so they compare only between sites with like neighbours, and to about 0.03 electron. A positive imbalance makes Vzz more positive, but uneven p orbitals, which aren't counted, often outweigh it.", "The gradient at Au1 and Au2 is less sure than the known error says. Those of linear gold(I) were 11 to 38% too small, and those of square-planar gold(III) up to 1.9 mm/s off, most of all where the measured one is near zero.", "At Sn and Sb, a coarser mesh of k-points may change the gradient by up to a quarter, or by 0.04 × 10²¹ V/m² where it is small.", "Where the asymmetry is near 1, Vzz's sign and axis say little."]}, "run_times": {"this_property": ["r²SCAN+rVV10 single point with electric field gradients (10 atoms, 1,632 k-points): 84 s on 16 vCPUs (Intel Xeon).", "r²SCAN+rVV10 single point with electric field gradients on a coarser k-mesh as a check (10 atoms, 780 k-points): 53 s on 16 vCPUs (Intel Xeon).", "r²SCAN+rVV10 single point (10 atoms, 384 k-points): 45 s on 16 vCPUs (Intel Xeon).", "Together these used 49 vCPU-minutes."]}}